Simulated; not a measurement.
{"formula": "LaPt2Sb2", "space_group": "P2_1/m", "property": "surface energy and work function", "of": {"face": "(0 0 1)", "terminations": ["La, with Sb at 1.19 Å beneath it as cut", "Pt, with 2 Sb at 1.25 Å beneath it as cut"]}, "method": {"name": "r²SCAN on a slab", "program": "dft", "known_error": "In our r²SCAN tests, work functions were 0.2 eV too low on average and up to 0.7 (37 faces of 16 crystals), and five elements' mean surface energies within 21% of measurement; compounds' are untested."}, "notes": ["The surface stress is rough: in our test on one face of a metal, it went from 0.8 to 1.9 N/m with the mesh and the thickness.", "The cut breaks 17.9 La–Pt (3.62 to 3.66 Å), 17.9 La–Sb (3.54 to 3.61 Å) and 4.5 Pt–Sb (2.62 Å) bonds per nm², for the two new faces together.", "The slab's two sides differ, so its energy and stress are their means, and any pair of numbers is in the order of the terminations.", "The slab is bare and stoichiometric. A learned potential (PET-OMat) chose its cut and starting positions, from which r²SCAN relaxed it, with its middle held. A reconstruction may have been missed, and no other thickness was tried.", "The values leave out spin–orbit coupling."], "caution": "The crystal's structure or ground state is in some doubt; see the notes after the results.", "structure": {"cell": {"a": 4.781, "b": 4.685, "c": 10.278, "beta": 91.2}, "sites": [["La", "2e", 0.2355, 0.25, 0.2397], ["Pt", "2e", 0.2517, 0.25, 0.6218], ["Pt", "2e", 0.814, 0.25, 0.0066], ["Sb", "2e", 0.3038, 0.25, 0.8764], ["Sb", "2e", 0.7485, 0.25, 0.5024]], "relaxed_in": "r²SCAN", "starting_structure": "a guess, made by putting other elements into another crystal's structure, and relaxing or resizing it with learned potentials", "slab": {"atoms": 20, "thickness_A": 20.6, "surface_cell": {"a": 4.68, "b": 4.78, "gamma": 90.0}}}, "values": {"mean_surface_energy_J_per_m2": 0.98, "work_function_eV": [2.54, 4.72], "mean_tensile_surface_stress_averaged_over_directions_N_per_m": -0.2, "outer_atoms_move_out_from_slab_middle_A": [{"La": -0.43}, {"Pt": -0.16}]}, "ground_state": {"method": "r²SCAN", "program": "dft", "energy_above_hull_meV_per_atom": 8, "magnetic_order": "none"}, "notes_on_the_results": {"notes": ["The remaining notes are on the crystal's structure and ground state.", "Learned potentials relaxed some other structures of this formula and put them higher, and DFT didn't calculate them, so one may still be lower."]}, "run_times": {"this_property": ["The learned potential PET-OMat, first guess at the structure, which DFT may not use (10 atoms): 13 s on 4 vCPUs (AMD EPYC).", "The learned potential PET-OMat, screening and relaxations of candidate slabs, 3 runs (at most 112 atoms): from 35 s (1 face) to 4.7 min (14 faces) on 16 vCPUs, summing to 6.1 min.", "r²SCAN relaxation in a fixed cell, 4 runs (cell with vacuum): from 33 s (20 atoms, 64 k-points, 5 steps) to 5.2 min (40 atoms, 32 k-points, 12 steps) on 16 vCPUs, summing to 9.7 min.", "r²SCAN single point, 8 runs: from 17 s (10 atoms, 1,008 k-points) to 3.3 min (40 atoms, 72 k-points, cell with vacuum) on 16 vCPUs, summing to 7.8 min.", "Together these used 6.3 vCPU-hours.", "These runs were for 4 cuts of its faces together."]}}